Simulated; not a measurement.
{"property": "how strain changes a hop's barrier", "host": "zircon-type HfSiO4", "formula": "HfSiO4", "defect": "an interstitial Au", "symbol": "Au_i", "method": "Plane-wave PAW DFT, in a supercell of 180 sites with one k-point away from Γ, Gaussian smearing of 0.01 eV and no symmetry, at 0 K and without vibrations, dispersion or spin–orbit coupling. The starts are the lowest form and the highest saddle of the lowest path for long-range travel that a search with elastic bands had found in r²SCAN, without strain and with an older build. r²SCAN relaxed the atoms to 0.005 eV/Å without strain, and to 0.01 at each strain of the series. The saddle, to twice those forces, came from a minimum-mode search that tested its curvature and order once but not its ends, and was mostly followed by relaxations across that mode and our own Newton steps along it. HSE06 and PBEsol each moved the atoms again, without strain. Each method has its own lattice and elastic constants, and its cutoff's middle is 570 eV in r²SCAN, 510 eV in HSE06 and 510 eV in PBEsol. Each relaxed cell was searched for lower electronic states. A strained one starts from the unstrained structure and magnetic order, so another form may come lower under strain. Dipoles come from the stress less the perfect supercell's, averaged over the defect's own symmetry. Charged formation energies have Kumagai and Oba's correction, with r²SCAN's static permittivity and its slope in the strain. Their dipoles take the band edge's own slope, in place of the program's estimated offset. A barrier is a plain difference of energies.", "known_error": "This kind missed its check against measurements. The main methods missed five measured migration volumes, all small, by 93% of their mean size on average. Only one was in a host with a gap, germanium, where r²SCAN has the right sign but over twice the size. No saddle's anisotropy was checked. A migration volume can depend on the supercell's size, mostly in oxides and Ge. In r²SCAN a larger supercell changed 13 of 77 migration volumes by over 10% and 0.5 Å³, with a median of 19% among those. Ten of them were among the 32 in oxides, and two among the five in Ge.", "definitions": "Strain and stress are positive in tension. The conventional cell's a lies along x and its b in the plane of x and y, and tensors are listed as xx, yy, zz, yz, xz and xy. The elastic dipole is minus the formation energy's slope in the strain, with the atoms' chemical potentials fixed. The relaxation volume is that energy's slope in the pressure, where 1 Å³ is 6.24 meV/GPa. It's the crystal's change of volume at a fixed number of sites. An atom's listed neighbours are only its nearest, and may leave out bonds that are over about a tenth longer. A charged defect's values depend on where its electrons go, and have the Fermi level tied to the valence band's top unless they name the conduction band. Where a strain splits either edge, dipoles and slopes take its mean. The barrier is the saddle's energy over the lowest form's, which needn't lie beside it, and leaves out the defect's formation. The migration dipole is the saddle's less the mean over the lowest form's orientations, and a positive migration volume means that pressure raises the barrier. Under biaxial strain the crystal is a film on the named plane with a free face, and under uniaxial stress a bar along the named direction with free sides, both by linear elasticity. Slopes are for the printed orientation under each equivalent plane or direction. The series takes at each sign the one that lowers the energy most, as if the defect could turn, and does so for the form and the saddle separately, so it gives the easiest copy of this hop, which needn't be enough for long-range travel. The barrier's slopes hold only while a strain splits the lowest form's orientations by less than kT.", "notes": ["This charge needn't be the stable one at a given Fermi level.", "Without strain, one such path runs only along one line, or any equivalent one, and the search found none as low that spreads further."], "host_crystal": {"space_group": "I4_1/amd", "a_b_c_Å": {"r²SCAN": [6.581, 6.581, 5.971], "HSE06": [6.591, 6.591, 5.958], "PBEsol": [6.582, 6.582, 5.965]}, "volume_per_atom_Å3": {"r²SCAN": 10.78, "HSE06": 10.78, "PBEsol": 10.77}, "bulk_modulus_GPa": {"r²SCAN": 235, "HSE06": 231, "PBEsol": 226}, "elastic_constants_in_r²SCAN_GPa": {"C11": 448, "C12": 69, "C13": 156, "C33": 501, "C44": 117, "C66": 53}, "band_gap_eV": {"r²SCAN": 5.99, "HSE06": 7.24, "PBEsol": 5.37}, "gap_under_pressure_meV_per_GPa": {"r²SCAN": 24.8, "HSE06": 24.6, "PBEsol": 22.8}}, "lowest_form": {"charge": 1, "net_spin_μB": 0, "structure_in_r²SCAN": {"point_group_within_0.1_Å": "2", "in_words": "One Au lies between the sites, with 2 O at 2.03 Å, 2 Si at 2.51 Å and 2 Hf at 2.77 to 2.78 Å. The host's other largest moves are O by 0.38 Å and O by 0.37 Å.", "nearest_atoms_Å": ["Au 0.00 0.00 0.00", "O -0.28 2.00 -0.24", "O -0.28 -2.00 0.24", "Si -1.59 1.76 0.81", "Si -1.59 -1.76 -0.81", "Hf 2.02 1.74 -0.76", "Hf 2.02 -1.74 0.77"]}, "Bader_charges_and_volumes_in_r²SCAN": "Au +0.31 e and 16.4 Å³; the perfect host's Hf +2.81 e and 9.4 Å³; the perfect host's O -1.53 e and 13.1 Å³; the perfect host's Si +3.32 e and 2.8 Å³", "elastic_dipole_eV": {"r²SCAN": [25.5, 19.1, 14.7, 2.8, 0.0, 0.0], "HSE06": [25.5, 19.4, 14.3, 2.8, 0.0, 0.0], "PBEsol": [23.2, 17.3, 14.1, 2.6, 0.0, 0.0]}, "relaxation_volume_Å3": {"r²SCAN": 14.0, "HSE06": 14.3, "PBEsol": 13.3}, "relaxation_volume_with_the_Fermi_level_at_the_conduction_band_Å3": {"r²SCAN": 18.0, "HSE06": 18.3, "PBEsol": 17.0}}, "saddle": {"charge": 1, "net_spin_μB": 0, "structure_in_r²SCAN": {"point_group_within_0.1_Å": "2", "in_words": "One Au lies between the sites, with 4 O at 2.16 to 2.25 Å, 1 Si at 2.50 Å, 1 Hf at 2.65 Å and 2 Hf at 2.89 Å. The host's other largest moves are O by 0.38 Å, O by 0.37 Å, O by 0.35 Å and O by 0.35 Å.", "nearest_atoms_Å": ["Au 0.00 0.00 0.00", "O -0.37 -2.08 0.48", "O 2.08 0.36 -0.49", "O -1.91 0.49 -1.08", "O -0.50 1.90 1.08", "Si -1.77 1.77 0.00", "Hf 1.87 -1.88 0.00", "Hf -1.66 -1.81 -1.53", "Hf 1.80 1.65 1.53"]}, "Bader_charges_and_volumes_in_r²SCAN": "Au +0.34 e and 16.0 Å³", "elastic_dipole_eV": {"r²SCAN": [22.5, 22.5, 13.0, -0.3, -0.3, -2.4], "HSE06": [22.5, 22.5, 12.8, -0.3, -0.3, -2.4], "PBEsol": [20.1, 20.1, 12.3, -0.3, -0.3, -2.4]}, "relaxation_volume_Å3": {"r²SCAN": 13.8, "HSE06": 14.1, "PBEsol": 13.0}, "relaxation_volume_with_the_Fermi_level_at_the_conduction_band_Å3": {"r²SCAN": 17.8, "HSE06": 18.1, "PBEsol": 16.6}}, "hop": {"largest_moves_between_its_ends": "Au by (-0.2, -0.2, 1.5) Å", "barrier_eV": {"r²SCAN": 0.19, "HSE06": 0.15, "PBEsol": 0.2}, "migration_dipole_eV": {"r²SCAN": [0.2, 0.2, -1.7, -0.3, -0.3, -2.4], "HSE06": [0.1, 0.1, -1.5, -0.3, -0.3, -2.4], "PBEsol": [-0.1, -0.1, -1.8, -0.3, -0.3, -2.4]}, "migration_volume_Å3": {"r²SCAN": -0.2, "HSE06": -0.2, "PBEsol": -0.4}, "slopes_of_the_barrier": {"meV_per_%_of_biaxial_strain": {"(0 0 1)": {"r²SCAN": -14, "HSE06": -11, "PBEsol": -9}}, "meV_per_%_of_strain_under_uniaxial_stress": {"[1 0 0], [0 1 0]": {"r²SCAN": -7, "HSE06": -5, "PBEsol": -4}}}, "classical_rates_with_an_assumed_prefactor_of_1e13_per_s": {"at_400_°C": "A method's barrier is under 3 kT, so such a rate doesn't apply."}}, "agreement_of_the_methods": "Each of the defect's volumes and slopes has 3 methods. Of the 5 that aren't close to zero, they agree on every sign, and their range is a median 8% of the largest size.", "series_in_r²SCAN": {"hydrostatic_pressure": {"volume_change_%": [-1.5, 0.0, 1.5], "pressure_GPa": [3.67, 0.0, -3.39], "lowest_form": {"mean_distance_from_Au_to_its_2_nearest_O_Å": [2.031, 2.034, 2.038]}, "saddle": {"mean_distance_from_Au_to_its_4_nearest_O_Å": [2.2, 2.205, 2.21]}, "barrier_eV": [0.188, 0.192, 0.194]}, "biaxial_strain_on_(0 0 1)": {"strain_%": [-2.0, -1.0, 0.0, 1.0, 2.0], "stress_GPa": [-9.27, -4.41, 0.0, 3.98, 7.53], "volume_change_per_unit_strain": 1.38, "lowest_form": {"mean_distance_from_Au_to_its_2_nearest_O_Å": [2.017, 2.025, 2.034, 2.045, 2.058]}, "saddle": {"mean_distance_from_Au_to_its_4_nearest_O_Å": [2.191, 2.197, 2.205, 2.214, 2.225]}, "barrier_eV": [0.206, 0.203, 0.192, 0.174, 0.147]}, "uniaxial_stress_along_[1 0 0]_unless_another_is_named": {"strain_%": [-1.0, 0.0, 1.0], "stress_GPa": [-4.13, 0.0, 3.83], "volume_change_per_unit_strain": 0.65, "lowest_form": {"direction": ["[0 1 0]", null, "[1 0 0]"], "mean_distance_from_Au_to_its_2_nearest_O_Å": [2.025, 2.034, 2.035]}, "saddle": {"mean_distance_from_Au_to_its_4_nearest_O_Å": [2.202, 2.205, 2.21]}, "barrier_eV": [0.23, 0.192, 0.216]}}, "run_times": ["r²SCAN relaxation and search for lower states of the perfect supercell, in the DFT code (180 atoms): 201 s on 16 vCPUs (AMD EPYC).", "r²SCAN relaxation and search for lower states, in the DFT code (181 atoms): 283 s on 16 vCPUs (AMD EPYC 9755).", "r²SCAN relaxations and searches for lower states under strain of the perfect supercell, in the DFT code, 4 runs (180 atoms): 239 to 641 s each on 16 vCPUs (AMD EPYC).", "r²SCAN relaxations and searches for lower states under strain, in the DFT code (181 atoms): 1,888 s on 16 vCPUs (Intel Xeon 6975P-C).", "r²SCAN saddle search and search for lower states, in the DFT code (181 atoms): 999 s on 16 vCPUs (AMD EPYC 9755).", "r²SCAN saddle searches and searches for lower states under strain, in the DFT code (181 atoms): 2,282 s on 16 vCPUs (AMD EPYC 9755).", "HSE06 relaxation and search for lower states of the perfect supercell, in the DFT code (180 atoms): 38 s on one H200.", "HSE06 relaxation and search for lower states, in the DFT code (181 atoms): 43 s on one H100.", "HSE06 saddle search and search for lower states, in the DFT code (181 atoms): 45 s on one H100.", "PBEsol relaxation and search for lower states of the perfect supercell, in the DFT code (180 atoms): 111 s on 8 vCPUs (AMD EPYC).", "PBEsol relaxation and search for lower states, in the DFT code (181 atoms): 236 s on 8 vCPUs (AMD EPYC 9755).", "PBEsol saddle search and search for lower states, in the DFT code (181 atoms): 308 s on 8 vCPUs (AMD EPYC 9755)."]}